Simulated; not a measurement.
{"material": "amorphous SiO₂/largely crystalline HfO₂ with an oxide layer of 50% B and 50% Ra", "family": "dipole layers between amorphous silica and largely crystalline hafnia", "design": {"dopant": "Ra", "codopant": "B", "share": 50}, "added_cations_1e14_per_cm2": {"B": 3.63, "Ra": 3.63}, "method": "Learned potentials made this structure. NEP89 quenched the two films, and PET-MAD relaxed them, and then, with every mass set to 25 u, melted the middle of the stack at 5000 K, held it at 3200 K for 4.5 ps, cooled it to 1400 K in 9 ps and then to 100 K, and relaxed it. r²SCAN at 500 eV (PAW, Γ point, dipole correction) then relaxed it for up to 12 steps, towards 0.12 eV/Å. Atoms tagged 0 stayed where the potentials put them, and those tagged 2 moved as one body. The undoped stacks' and crystalline oxides' values were calculated beforehand in the DFT code, with the same PAW files. A threshold shift is the vacuum step of a blank, which is the same stack with a layer of HfO₂, less this stack's.", "check_against_measurements": "This method missed its check: for six elements, differences between mean shifts were 0.32 V off, where 0.25 was allowed and predicting no change gives 0.44. That supports a large change's direction, and not its size. The other quantities are unchecked. No measured shift was compared for B. No measured shift was compared for Ra.", "limits": "There is no silicon channel, gate metal or fixed charge, and the layer was put at the interface by hand. The potentials have no explicit long-range electrostatics. PET-MAD's energies favour large dipoles more than r²SCAN's do, so it probably exaggerates differences between layers. The slab's free faces can set its gap. The melt's height is fixed by an assumed volume for each oxide, which the added thickness mostly repeats.", "note": "This is one small glass. Its step scatters from glass to glass by 0.6 to 1.2 V, depending on the layer, so only the mean of many is a prediction. A state's shares are as the DFT code divides it among the atoms, and another division would give other shares.", "zero_of_the_shifts": "The blank only adds HfO₂ to HfO₂, which should shift nothing, yet its vacuum step lies 0.26 ± 0.05 V from that of the stack with no layer, for an unknown cause. So the zero of these shifts is unsure by about that much, and those from the blank were mostly more negative than the measured ones.", "threshold_shift_of_all_cells_V": {"mean": -0.933, "standard_error": 0.08, "cells": 128, "mean_from_the_stack_with_no_layer": -0.669}, "r2SCAN": {"vacuum_step_hafnia_less_silica_eV": 1.117, "slab_gap_eV": 3.711, "highest_filled_state_shares": {"Si": 0.0, "O": 0.96, "Hf": 0.04, "B": 0.0, "Ra": 0.0}, "lowest_empty_state_shares": {"Si": 0.1, "O": 0.59, "Hf": 0.26, "B": 0.01, "Ra": 0.04}, "threshold_shift_V": -1.513, "largest_force_left_eV_per_angstrom": 0.059, "dopants": {"B": {"effective_coordination_number": 2.94, "oxygen_bond_angstrom": 1.37, "share_of_its_oxygens_on_Si": 0.09, "share_of_its_oxygens_on_Hf": 0.91}, "Ra": {"effective_coordination_number": 6.31, "oxygen_bond_angstrom": 2.832, "share_of_its_oxygens_on_Si": 0.14, "share_of_its_oxygens_on_Hf": 0.95}}, "Si_O_Si_bridges": 44, "oxygens_on_one_Si": 8, "O_O_bonds": 0}, "structure_from_the_learned_potentials": {"cell_angstrom": [10.5, 10.5, 30.0], "elements": "Si O O Si Si Si Si O O Si Si O Si O O O O O O Si O O Si O O O O Si O Si O Si O O O O O O Si O O O Si O Si O Si Si O Si O Si Si O O Si O O O O O O O Si O Si O O O O O O O O O O Hf O O O O O O Hf Hf O Hf Hf Hf Hf O Hf O O Hf Hf Hf O O O O O O Hf Hf O O O O O O O Hf O O Hf O O O O O Hf O Hf O O O O O O O Hf O Hf O Hf Hf O O O Hf O Hf Hf B Ra O O O O O B O Ra O O B O Ra B Ra O", "tags": "111001111100101010001101100110101000101010111000011100101001101101110101111211211211111112111211211121221121112122111221211122121221121121112211111111111111111111", "positions_angstrom": [[0.342, 0.822, 12.588], [4.262, 4.286, 10.588], [6.054, 4.1, 12.567], [3.596, 3.694, 6.43], [5.059, 10.08, 8.25], [7.437, 4.653, 11.916], [4.454, 4.04, 12.192], [9.967, 10.114, 12.015], [9.972, 2.151, 12.829], [1.923, 7.256, 11.345], [6.963, 6.134, 8.018], [6.933, 4.547, 8.308], [9.955, 9.214, 10.671], [4.485, 0.013, 5.04], [3.973, 2.491, 12.47], [4.47, 0.942, 7.554], [1.683, 1.15, 11.759], [0.477, 1.61, 7.697], [4.698, 9.013, 7.102], [1.615, 8.083, 6.889], [3.628, 5.082, 13.058], [10.19, 5.782, 9.17], [4.222, 6.594, 6.383], [0.146, 4.181, 11.258], [7.833, 3.789, 10.594], [10.227, 4.294, 7.039], [6.672, 10.283, 8.417], [4.473, 9.099, 11.085], [4.023, 10.436, 12.011], [5.058, 1.201, 6.037], [8.621, 4.333, 12.994], [3.952, 9.093, 5.639], [9.989, 10.324, 9.502], [4.401, 7.62, 5.102], [2.312, 8.982, 5.68], [0.42, 6.954, 6.817], [0.792, 8.288, 10.761], [8.428, 6.353, 7.315], [4.303, 3.126, 9.433], [5.656, 6.439, 7.126], [0.622, 4.256, 13.895], [4.059, 3.789, 7.978], [3.266, 1.378, 11.532], [3.393, 1.876, 9.996], [7.192, 3.247, 9.201], [4.502, 2.638, 5.586], [7.608, 0.792, 7.518], [0.862, 3.185, 7.514], [8.03, 2.126, 8.389], [7.189, 7.584, 10.771], [0.738, 0.111, 14.006], [0.796, 4.895, 9.967], [9.959, 5.845, 7.556], [2.048, 3.235, 6.414], [8.602, 8.349, 10.685], [10.395, 0.1, 7.951], [6.791, 7.084, 9.301], [1.39, 3.783, 8.941], [3.802, 5.15, 5.782], [4.326, 9.691, 9.603], [1.568, 6.913, 12.891], [8.996, 0.065, 7.089], [1.94, 5.92, 10.451], [4.052, 4.383, 16.44], [0.916, 9.347, 7.69], [10.148, 3.782, 12.737], [5.798, 2.508, 9.525], [5.468, 8.683, 14.108], [6.688, 1.162, 6.202], [6.172, 0.39, 14.035], [2.917, 7.122, 7.298], [7.321, 6.253, 11.699], [6.455, 1.609, 20.065], [2.95, 3.677, 15.466], [4.006, 10.231, 21.188], [6.782, 0.252, 24.96], [8.332, 8.316, 19.387], [5.985, 8.564, 11.303], [8.712, 6.029, 23.32], [9.305, 5.175, 17.074], [1.611, 0.546, 20.722], [9.976, 3.988, 22.579], [7.774, 9.113, 13.62], [8.293, 1.244, 19.024], [0.898, 8.36, 14.217], [3.75, 3.852, 17.969], [2.677, 9.282, 19.88], [5.132, 6.641, 20.45], [0.267, 2.408, 21.594], [5.309, 5.829, 23.83], [1.32, 8.085, 20.603], [5.596, 2.335, 22.086], [6.261, 4.839, 19.585], [3.622, 9.42, 23.788], [5.731, 10.088, 20.192], [10.355, 5.936, 21.983], [7.648, 7.607, 22.614], [3.623, 5.43, 20.15], [1.444, 3.608, 20.346], [0.987, 0.8, 16.24], [6.694, 4.83, 24.804], [10.204, 8.92, 15.741], [0.414, 7.53, 23.084], [5.542, 9.871, 23.77], [10.432, 9.889, 17.436], [6.7, 8.35, 20.829], [7.456, 2.695, 22.87], [6.303, 6.09, 22.057], [9.574, 9.994, 19.64], [3.941, 7.541, 21.746], [2.034, 2.492, 22.705], [9.655, 5.434, 20.049], [2.786, 0.564, 22.532], [6.107, 7.9, 23.94], [9.478, 7.44, 13.817], [9.514, 6.896, 16.138], [0.956, 6.663, 15.474], [6.427, 0.284, 22.153], [4.668, 4.116, 22.807], [7.137, 9.852, 18.715], [3.555, 6.56, 24.332], [2.957, 4.132, 21.592], [7.61, 3.087, 18.234], [4.16, 10.27, 14.456], [8.59, 9.286, 23.231], [9.934, 0.82, 22.675], [5.653, 4.288, 16.347], [8.946, 2.416, 24.909], [3.474, 5.923, 16.177], [1.882, 5.655, 22.297], [4.502, 1.306, 23.356], [8.219, 4.98, 18.779], [4.462, 8.254, 19.276], [8.224, 0.945, 23.79], [1.752, 9.598, 18.178], [10.327, 9.336, 21.901], [8.348, 4.072, 24.005], [9.18, 7.688, 21.157], [9.072, 0.874, 17.26], [2.756, 8.865, 14.565], [2.505, 7.688, 23.088], [1.5, 9.619, 22.836], [5.526, 3.149, 18.819], [2.232, 5.285, 14.468], [8.278, 7.97, 14.172], [2.007, 1.96, 18.352], [7.384, 6.818, 18.449], [3.385, 7.95, 11.304], [4.318, 2.784, 20.546], [4.331, 0.327, 18.717], [2.74, 1.164, 14.632], [4.845, 0.544, 17.452], [4.556, 10.197, 16.416], [7.441, 2.474, 15.367], [9.619, 2.263, 19.983], [9.758, 7.909, 17.928], [1.531, 0.752, 15.031], [7.728, 7.383, 15.309], [1.568, 6.0, 18.63], [6.504, 9.559, 13.908], [5.396, 7.59, 16.656], [5.561, 1.68, 17.255]]}, "structure_after_r2SCAN": {"cell_angstrom": [10.5, 10.5, 30.0], "elements": "Si O O Si Si Si Si O O Si Si O Si O O O O O O Si O O Si O O O O Si O Si O Si O O O O O O Si O O O Si O Si O Si Si O Si O Si Si O O Si O O O O O O O Si O Si O O O O O O O O O O Hf O O O O O O Hf Hf O Hf Hf Hf Hf O Hf O O Hf Hf Hf O O O O O O Hf Hf O O O O O O O Hf O O Hf O O O O O Hf O Hf O O O O O O O Hf O Hf O Hf Hf O O O Hf O Hf Hf B Ra O O O O O B O Ra O O B O Ra B Ra O", "tags": "111001111100101010001101100110101000101010111000011100101001101101110101111211211211111112111211211121221121112122111221211122121221121121112211111111111111111111", "positions_angstrom": [[0.369, 0.858, 12.637], [4.283, 4.337, 10.589], [6.065, 4.163, 12.571], [3.596, 3.694, 6.43], [5.059, 10.08, 8.25], [7.468, 4.669, 11.931], [4.459, 4.109, 12.211], [9.968, 10.205, 12.001], [10.04, 2.21, 12.86], [1.922, 7.316, 11.384], [6.963, 6.134, 8.018], [6.933, 4.547, 8.308], [9.956, 9.259, 10.702], [4.485, 0.013, 5.04], [3.949, 2.571, 12.475], [4.47, 0.942, 7.554], [1.721, 1.133, 11.8], [0.477, 1.61, 7.697], [4.698, 9.013, 7.102], [1.615, 8.083, 6.889], [3.639, 5.16, 13.081], [10.207, 5.787, 9.163], [4.222, 6.594, 6.383], [0.182, 4.206, 11.268], [7.842, 3.79, 10.603], [10.227, 4.294, 7.039], [6.672, 10.283, 8.417], [4.494, 9.144, 11.115], [4.102, 10.509, 11.983], [5.058, 1.201, 6.037], [8.667, 4.382, 13.001], [3.952, 9.093, 5.639], [9.988, 10.333, 9.491], [4.401, 7.62, 5.102], [2.312, 8.982, 5.68], [0.42, 6.954, 6.817], [0.786, 8.326, 10.765], [8.428, 6.353, 7.315], [4.305, 3.157, 9.457], [5.656, 6.439, 7.126], [0.703, 4.32, 13.9], [4.059, 3.789, 7.978], [3.293, 1.411, 11.561], [3.391, 1.916, 10.014], [7.196, 3.251, 9.215], [4.502, 2.638, 5.586], [7.608, 0.792, 7.518], [0.862, 3.185, 7.514], [8.03, 2.126, 8.389], [7.2, 7.601, 10.775], [0.711, 0.165, 14.074], [0.822, 4.919, 9.978], [9.959, 5.845, 7.556], [2.048, 3.235, 6.414], [8.594, 8.402, 10.697], [10.395, 0.1, 7.951], [6.808, 7.096, 9.295], [1.39, 3.783, 8.941], [3.802, 5.15, 5.782], [4.349, 9.669, 9.598], [1.586, 7.019, 12.937], [8.996, 0.065, 7.089], [1.938, 5.973, 10.477], [4.017, 4.599, 16.67], [0.916, 9.347, 7.69], [10.201, 3.829, 12.767], [5.796, 2.522, 9.522], [5.521, 8.965, 14.296], [6.688, 1.162, 6.202], [6.099, 0.712, 14.312], [2.917, 7.122, 7.298], [7.372, 6.264, 11.674], [6.428, 1.87, 20.298], [3.116, 3.818, 15.544], [3.984, 10.474, 21.456], [6.773, 0.565, 25.201], [8.28, 8.595, 19.658], [5.991, 8.557, 11.329], [8.703, 6.341, 23.561], [9.118, 5.469, 17.299], [1.622, 0.893, 20.947], [9.967, 4.301, 22.82], [7.81, 9.542, 13.883], [8.277, 1.505, 19.276], [0.972, 8.43, 14.344], [3.641, 4.019, 18.156], [2.639, 9.688, 20.063], [5.177, 6.928, 20.692], [0.269, 2.73, 21.848], [5.3, 6.141, 24.07], [1.402, 8.408, 20.847], [5.579, 2.664, 22.337], [6.227, 4.95, 19.928], [3.613, 9.733, 24.029], [5.688, 10.372, 20.441], [10.338, 6.241, 22.237], [7.639, 7.919, 22.855], [3.655, 5.715, 20.362], [1.405, 3.972, 20.611], [0.927, 0.993, 16.294], [6.685, 5.143, 25.044], [10.413, 9.014, 15.939], [0.405, 7.842, 23.325], [5.533, 10.184, 24.01], [10.388, 10.104, 17.569], [6.686, 8.687, 21.115], [7.447, 3.008, 23.111], [6.359, 6.367, 22.286], [9.513, 10.253, 19.964], [4.044, 7.703, 22.09], [2.025, 2.804, 22.946], [9.584, 5.718, 20.281], [2.777, 0.876, 22.773], [6.098, 8.212, 24.181], [9.479, 7.818, 13.876], [9.526, 7.11, 16.304], [0.89, 6.68, 15.509], [6.418, 0.597, 22.393], [4.659, 4.428, 23.047], [7.104, 10.121, 18.956], [3.546, 6.873, 24.573], [2.955, 4.462, 21.822], [7.572, 3.316, 18.47], [4.155, 10.472, 14.76], [8.581, 9.599, 23.472], [9.925, 1.133, 22.916], [5.624, 4.647, 16.689], [8.938, 2.728, 25.15], [3.354, 6.087, 16.363], [1.874, 5.967, 22.538], [4.493, 1.619, 23.597], [8.117, 5.227, 19.076], [4.428, 8.585, 19.554], [8.215, 1.257, 24.031], [1.649, 9.934, 18.378], [10.3, 9.644, 22.17], [8.339, 4.384, 24.246], [9.178, 7.975, 21.405], [9.079, 1.122, 17.51], [2.807, 8.989, 14.712], [2.496, 8.0, 23.328], [1.492, 9.931, 23.077], [5.428, 3.345, 19.072], [2.285, 5.354, 14.566], [8.33, 8.362, 14.346], [1.69, 2.335, 18.554], [7.182, 7.053, 18.915], [3.38, 8.015, 11.326], [4.261, 3.024, 20.819], [4.231, 0.694, 18.962], [2.677, 1.301, 14.656], [4.761, 0.824, 17.693], [4.47, 10.407, 16.704], [7.428, 2.824, 15.742], [9.642, 2.521, 20.197], [9.574, 8.189, 18.08], [1.476, 0.885, 15.096], [7.804, 7.734, 15.482], [1.567, 6.305, 18.955], [6.506, 9.906, 14.143], [5.42, 7.738, 16.84], [5.543, 1.906, 17.451]]}, "run_times": ["melt and quench of 2 cells with the learned potential PET-MAD, 64 runs (162 atoms): 3,363 to 5,382 s each on 4 vCPUs (AMD EPYC).", "r²SCAN relaxation, 128 runs (162 atoms): 277 to 1,927 s each on 16 vCPUs (AMD EPYC, Intel Xeon).", "HSE06 single point, 4 runs (162 atoms): 402 to 919 s each on 16 vCPUs (AMD EPYC, Intel Xeon)."]}